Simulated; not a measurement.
{"formula": "Sc2Sn", "space_group": "Pnma", "property": "Bader charges", "method": {"name": "r²SCAN, with Bader's analysis of the density", "program": "our DFT code", "known_error": "In our tests on over 100 crystals, our DFT code's and VASP's mean charges of an element differed by 0.01 e in the median, and by about 0.3 e at most, in perchlorates, where our DFT code's match a calculation with all the electrons."}, "notes": ["Sites are numbered by element in the order of the structure's list, and are given only where an element's atoms differ by 0.05 e or more.", "A Bader charge is not an oxidation state: in a salt it's usually smaller, and in an alloy it also counts how the atoms share the space.", "Our own script averages the atoms' charges, and gives any maximum of the density on a bond between two like atoms of a non-metal or metalloid to those atoms.", "Electrons between the atoms, as in an electride, count as an atom's unless the density has a maximum there.", "The values leave out spin–orbit coupling."], "caution": "The crystal's structure or ground state is in some doubt; see the notes after the results.", "values": {"mean_charges_e": {"Sc": 1.15, "Sn": -2.31}, "charges_of_unlike_sites_e": {"Sc1": 1.09, "Sc2": 1.22}, "mean_basin_volumes_Å3": {"Sc": 15.0, "Sn": 38.9}}, "structure": {"cell": {"a": 6.287, "b": 4.588, "c": 9.56}, "sites": [["Sc", "4c", 0.0819, 0.25, 0.2086], ["Sc", "4c", 0.1607, 0.25, 0.5453], ["Sn", "4c", 0.1931, 0.25, 0.8695]], "relaxed_in": "r²SCAN", "starting_structure": "a calculated one from the Alexandria database"}, "ground_state": {"method": "r²SCAN", "program": "our DFT code", "energy_above_hull_meV_per_atom": 43, "magnetic_order": "ferromagnetic", "kind_of_order_is_decided_in_this_method": false}, "notes_on_the_results": {"notes": ["The remaining notes are on the crystal's structure and ground state.", "The magnetic order is undecided, since the lowest states are too close to rank with confidence. DFT often gives a metal weak moments that the real one lacks, so this one's may not be real."]}, "run_times": {"this_property": ["Our DFT code, r²SCAN single point with Bader charges (12 atoms, 320 k-points, spin-polarised): 32 s on 16 vCPUs (AMD EPYC)."]}}